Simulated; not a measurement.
{"formula": "Zn2Si2As3P", "space_group": "C2", "property": "Pockels effect", "method": {"name": "r²SCAN perturbation theory for χ⁽²⁾, the Raman tensors, the Born charges and the vibrations at Γ, in a clamped cell at 0 K and at low optical frequency", "program": "The DFT code, with our own scripts for combining those by Veithen, Gonze and Ghosez's formula", "known_error": "In our tests on three crystals whose gaps in r²SCAN are under 1.5 eV, CdSe's r was 0.9 times the measured one, GaAs's 1.4 times, and CuCl's had the wrong sign."}, "notes": ["r is in Voigt's notation, with x along a, y along b and z normal to both. Symmetry gives the entries that aren't listed, and all change sign in the inverted crystal.", "Each largest value is over all polarisations of the light and directions of the field. The field's sense, which isn't given, is the one that makes r positive, and its parts' signs follow that.", "A field E changes the refractive index n by −n³rE/2.", "The electrons' and the ions' parts are given for the six largest entries only.", "The remaining notes are on the crystal's structure and ground state.", "The gap in r²SCAN is typically 20 to 30% too narrow, by our tests."], "values": {"largest_r_pm_per_V": 2.9, "largest_n3r_pm_per_V": 100.0, "largest_n3r_over_the_permittivity_along_the_field_pm_per_V": 8.14, "of_the_largest_r": {"light_polarised": "at θ = 74° from z and φ = 142° from x", "field": "at θ = 74° from z and φ = 145° from x", "electrons_part_pm_per_V": 3.28, "ions_part_pm_per_V": -0.38, "clamped_permittivity_along_the_field": 12.3, "vibrations_that_give_most": [{"frequency_cm-1": 139, "part_pm_per_V": -0.09, "kinetic_energy": "62% on As, 22% on Zn and 15% on Si"}, {"frequency_cm-1": 154, "part_pm_per_V": -0.09, "kinetic_energy": "42% on As, 23% on Zn, 22% on Si and 14% on P"}, {"frequency_cm-1": 224, "part_pm_per_V": -0.06, "kinetic_energy": "64% on As and 26% on Zn"}]}, "r_pm_per_V": {"r61": -1.95, "r12": -1.9, "r43": 1.79, "r32": 1.75, "r41": 1.6, "r63": 1.54, "r52": 1.51, "r22": -0.04}, "electrons_parts_pm_per_V": {"r61": -2.22, "r12": -2.19, "r43": 2.06, "r32": 2.05, "r41": 1.74, "r63": 1.7}, "ions_parts_pm_per_V": {"r61": 0.27, "r12": 0.29, "r43": -0.27, "r32": -0.3, "r41": -0.15, "r63": -0.16}, "refractive_indices_for_light_polarised": {"along b": 3.243, "at θ = 17° from z and φ = 180° from x": 3.244, "at θ = 73° from z and φ = 0° from x": 3.274}}, "structure": {"cell": {"a": 12.112, "b": 5.557, "c": 5.537, "beta": 116.85}, "sites": [["Zn", "4c", 0.1212, 0, 0.8621], ["Si", "4c", 0.1232, 0.514, 0.3786], ["As", "2a", 0, 0.2726, 0], ["As", "4c", 0.2499, 0.7599, 0.2611], ["P", "2b", 0, 0.74, 0.5]], "relaxed_in": "r²SCAN", "starting_structure": "a calculated one from the Materials Project"}, "ground_state": {"method": "r²SCAN", "program": "dft", "energy_above_hull_meV_per_atom": 4, "magnetic_order": "none"}, "notes_on_the_results": {"notes": ["The electrons' response keeps r²SCAN's own gap, which is about 1.4 eV on its k-mesh, though a mesh can miss the band edges. The cell is clamped, as above its acoustic resonances, so the part that a piezoelectric strain adds is left out.", "The product n³r is largest for about the same light and field as r.", "The ratio of n³r to the clamped permittivity along the field is largest for about the same light and field as r."]}, "run_times": {"this_property": ["r²SCAN DFPT Raman tensors and χ⁽²⁾ with their ground state (8 atoms, 4×4×4 k-mesh, 9×9×9 k-mesh for the density and further k-points of its own for the field's response): 9.3 min on 16 vCPUs (AMD EPYC).", "r²SCAN DFPT Γ-point phonons, permittivity and Born charges with their ground state (8 atoms, 128 k-points, 9×9×9 k-mesh for the density and further k-points of its own for the field's response): 88 s on 16 vCPUs (AMD EPYC).", "Together these used 2.9 vCPU-hours."]}}